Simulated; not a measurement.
{"formula": "LiRhTiO4", "space_group": "Imma", "property": "spin–orbit splittings at the band edges", "method": {"name": "r²SCAN with spin–orbit coupling", "program": "dft", "known_error": "In our tests on 11 semiconductors with no atom heavier than tellurium, r²SCAN's split-off energies were typically 5% under the measured ones (in Carrier and Wei, arXiv:cond-mat/0403409), while its gaps are usually too narrow, and its spin splittings have had only one test against measurement (Sakano et al., arXiv:1205.3005)."}, "notes": ["The bands, and so the gap, were made self-consistent with spin–orbit coupling, with no atom moved.", "The crystal has an inversion, which with time reversal keeps every level twofold, so no band's spins are split.", "Coordinates of k are in the reciprocal axes of the conventional cell.", "The remaining notes are on the crystal's structure and ground state.", "In our tests on compounds of Rh, Ir, Pd, Pt or Au with oxygen or a halogen, the gap in r²SCAN was typically 30 to 50% narrower than HSE06's, which may itself be too wide."], "values": {"r²SCAN_gap_without_the_coupling_eV": 1.38, "r²SCAN_gap_with_the_coupling_eV": 1.38, "valence_top_at": "zone-boundary point k = (0, 0, 1)", "conduction_bottom_at": "zone-boundary point k = (0, 0, 1)", "valence_spin_splitting_meV": 0, "valence_spin_splitting_coefficient_α_eV_Å": 0, "conduction_spin_splitting_meV": 0, "conduction_spin_splitting_coefficient_α_eV_Å": 0}, "structure": {"cell": {"a": 5.918, "b": 6.11, "c": 8.186}, "sites": [["Li", "4e", 0, 0.25, 0.6296], ["Rh", "4a", 0, 0, 0], ["Ti", "4c", 0.25, 0.25, 0.25], ["O", "8h", 0, 0.0346, 0.2504], ["O", "8i", 0.2295, 0.25, 0.0106]], "relaxed_in": "r²SCAN", "starting_structure": "a calculated one from the Materials Project"}, "ground_state": {"method": "r²SCAN", "program": "dft", "energy_above_hull_meV_per_atom": 0, "magnetic_order": "none"}, "notes_on_the_results": {"notes": ["Without the coupling, neither edge is a threefold level that lies clear of the other bands, so no split-off energy is given."]}, "run_times": {"this_property": ["r²SCAN+SOC single point with band energies (14 atoms, 4×4×4 k-mesh, with a search for the band edges over many further k-points): 5 s on 16 vCPUs (AMD EPYC)."]}}